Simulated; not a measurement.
{"formula": "Sc3Ni2PdSn3", "space_group": "P-62m", "property": "plasma frequency and Fermi velocity", "method": {"name": "r²SCAN", "program": "The DFT code and BoltzTraP2 26.3.1", "known_error": "In our tests on 28 metals, its plasma frequencies missed the measured ones by 13% in the median and were mostly too high, most of all in the magnets Fe and FeSn, at 1.7 and 2.6 times the measured."}, "notes": ["BoltzTraP2 interpolated the bands from 294 irreducible k-points. The sums over the Fermi surface are at 300 K, without spin–orbit coupling. The plasma frequency is Drude's, unscreened. All electrons are taken to have one mean free path λ, which isn't calculated. Correlations that make electrons heavier are left out."], "caution": "Some of these results are doubtful; see the notes after them.", "structure": {"cell": {"a": 7.274, "c": 3.599}, "sites": [["Sc", "3f", 0.396, 0, 0], ["Ni", "2d", "1/3", "2/3", 0.5], ["Pd", "1a", 0, 0, 0], ["Sn", "3g", 0.7179, 0, 0.5]], "relaxed_in": "r²SCAN", "starting_structure": "a calculated one from the Open Quantum Materials Database"}, "values": {"plasma_frequency_eV": 2.86, "rms_fermi_velocity_1e5_m_per_s": 4.21, "resistivity_times_mean_free_path_1e-16_ohm_m2": 27.4, "lowest_plasma_frequency_eV": 0.93, "highest_plasma_frequency_eV": 4.78, "resistivity_times_mean_free_path_along_best_axis_1e-16_ohm_m2": 10.3, "resistivity_times_mean_free_path_along_worst_axis_1e-16_ohm_m2": 164}, "ground_state": {"method": "r²SCAN", "program": "dft", "energy_above_hull_meV_per_atom": 45, "magnetic_order": "none"}, "notes_on_the_results": {"notes": ["The plasma frequency is 0.93 eV in the ab plane and 4.78 along c, with a root mean square of 2.86. On their own k-mesh, these sums have 0.32 states per eV and atom at the Fermi level.", "The resistivity times λ is 164 × 10⁻¹⁶ Ω m² in the ab plane and 10.3 along c, with a harmonic mean of 27.4.", "Its free electrons move almost only along one direction. Such a metal often opens a gap by a Peierls distortion, which needs a larger cell or less symmetry than the relaxation allows."]}, "run_times": {"this_property": ["r²SCAN single point with band energies, 2 runs (9 atoms, 396 k-points): 22 s (bands at 56 k-points) and 28 s (bands at 120 k-points) on 4 vCPUs (AMD EPYC).", "r²SCAN single point with band energies, 3 runs (9 atoms, 396 k-points): from 12 s (bands at 294 k-points) to 32 s (bands at 320 k-points) on 16 vCPUs, summing to 61 s.", "BoltzTraP2, band interpolation and Boltzmann transport, 3 runs (9 atoms, 5 bands): from 4 s (120 irreducible k-points) to 5 s (56 irreducible k-points) on 4 vCPUs (AMD EPYC), summing to 13 s.", "Together these used 20 vCPU-minutes."]}}